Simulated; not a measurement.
{"formula": "SrZrO3", "space_group": "I4/mcm", "property": "point defect", "of": {"defect": "interstitial O"}, "method": {"name": "r²SCAN supercell at one k-point, searched from several starting structures in PBEsol, relaxed in VASP, given its energies by single points in our DFT code, corrected for its size, and set against HSE06's band edges", "program": "VASP 6.6.1 for the supercells' structures, with our DFT code for their energies, our DFT code for the band edges and the permittivity, and pydefect 0.10.1 for the correction", "known_error": "This sort of defect wasn't checked systematically, but donors' levels deeper than 0.1 eV were 0.4 eV from measured ones on average, and anion vacancies' 0.6 eV; formation energies were 0.5 eV off for Schottky and Frenkel pairs, nearly all in halides, and a like calculation of neutral oxygen vacancies was 0.8 eV off. All those tests but the oxygen vacancies' had VASP's energies for the supercells, and not our DFT code's. The cells weren't relaxed again in our DFT code, which would usually change the energies only slightly."}, "notes": ["Charges from +4 to −2 were calculated, in a supercell of 60 atoms whose images lie 10.0 Å apart. There, at one mean-value k-point, away from Γ, VASP relaxed 22 defect structures with PBEsol, and then, with r²SCAN, the best at each charge that the defect held. A relaxation stops, often at its first step in the second functional, once it is predicted to gain under 4 meV more in the first or 8 meV in the second, and that gain is counted. One that runs out of steps may have up to 50 meV left. The size correction (after Kumagai and Oba) uses a static permittivity of 30 to 52 by axis.", "The remaining notes are on the crystal's structure and ground state.", "A real form can lie above another if it is made at high pressure or temperature. DFT can also misrank two forms, as r²SCAN puts rutile above anatase, and hcp Co above bcc.", "The gap in r²SCAN is typically 20 to 30% too narrow, by our tests."], "caution": "Some of these results are doubtful; see the notes after them.", "structure": {"cell": {"a": 5.771, "c": 8.358}, "sites": [["Sr", "4b", 0, 0.5, 0.25], ["Zr", "4c", 0, 0, 0], ["O", "4a", 0, 0, 0.25], ["O", "8h", 0.192, 0.692, 0]], "relaxed_in": "r²SCAN", "starting_structure": "a calculated one from the Materials Project"}, "values": {"host_band_gap_eV": 5.22, "stable_charges": [2, 0, -2], "further_charges_may_be_stable": true, "transition_levels": [{"charges": "+2/0", "above_valence_band_eV": 0.52, "below_conduction_band_eV": 4.7}, {"charges": "0/-2", "above_valence_band_eV": 2.38, "below_conduction_band_eV": 2.84}], "formation_energy_with_fermi_level_at_valence_band_top_eV": {"+2": 0.66, "+1": 1.62, "0": 1.7, "-1": 4.17, "-2": 6.46}, "formation_energy_with_fermi_level_in_mid_gap_eV": 1.24, "growth_for_these_energies": {"favours_the_defect": "most", "chemical_potentials_from_elements_at_0_K_eV": {"O": -1.1}, "in_equilibrium_with": ["O₂ gas at 1000 K and 1 bar"]}, "opposite_growth": {"chemical_potentials_from_elements_at_0_K_eV": {"O": -5.92}, "in_equilibrium_with": ["solid Sr₄Zr₃O₁₀ from the Materials Project", "solid Zr₃O from the Materials Project"], "adds_to_formation_energy_eV": 4.82}}, "ground_state": {"method": "r²SCAN", "program": "our DFT code", "energy_above_hull_meV_per_atom": 10, "magnetic_order": "none"}, "notes_on_the_results": {"notes": ["The perfect crystal gains by a distortion that a defect or a carrier set off in another calculation, so it is probably unstable at 0 K, and these numbers are for the undistorted form.", "Aligned by the mean electrostatic potential, HSE06's valence-band top lies 0.71 eV below r²SCAN's, and its conduction-band bottom 0.29 eV above r²SCAN's, whose gap is 4.22 eV with the supercell's settings. Unless it is said below, a deep level stays put while those edges move, so its depth changes by that edge's shift.", "The formation energies and levels are from single points in our DFT code with r²SCAN, at the same k-point, on the structures that VASP relaxed: the perfect cell's and the defect's at charges of +2, +1, 0, −1 and −2. The elements' energies are our DFT code's too, as the chemical potentials are. The structures, the spins, the orbitals that decide which states count and the relaxation that follows a capture are VASP's. So are r²SCAN's own gap and band edges above, and the energy by which the perfect crystal traps a carrier, which therefore compares only roughly with the energies here. Any other structure's energy is VASP's, plus the two codes' difference at the nearest of those charges.", "The level (+2/0) takes more than one electron at once (negative U), and there the charge +1 lies 0.44 eV higher. The level (0/−2) takes more than one electron at once, but there the charge −1 lies 0.09 eV higher, so near that a negative U isn't shown.", "At a charge of −2, it has 2 Zr at 2.14 Å, 2 Sr at 2.35 to 2.46 Å and 3 O at 2.37 to 2.59 Å, and one O atom has moved 1.2 Å away from it. At a charge of 0, it has 1 O at 1.49 Å, and one O atom has moved 0.7 Å away from it. At a charge of +2, it has 2 O at 1.49 Å.", "From its element at 0 K, whatever else that would form, it costs 1.10 eV less.", "At a charge of 0 the defect can capture an electron from the conduction-band bottom, which frees 2.76 eV. Its luminescence isn't settled, since with the atoms held the charge of −1 didn't stay on the defect, so these numbers are only for information. The atoms then rearrange, by 26.3 amu^½ Å in mass-weighted distance, and give 3.20 eV to phonons, which is more than that, so it gives off no light. Of that relaxation, 0.26 eV is the correction for the cell's size, mostly for the ions' polarisation beyond it. The motion and its forces are only those within the cell. An atom moves by 1.5 Å or more, so that distance is too long if a like site lies nearer. By the forces that set off that motion, the phonons' mean energy is 37 meV, and so the Huang–Rhys factor is 86. The two states' parabolas cross 0.02 eV up, which is the classical barrier to capture without light. Any error in HSE06's gap passes into these energies. This capture is at the level (0/−1), 2.47 eV above the valence-band top and 2.76 eV below the conduction-band bottom. That isn't among the levels above, since the state at a charge of −1 misses being stable by 0.09 eV where it comes nearest. In that state, with one unpaired electron and 92% of the atoms' spin on two O, it has 1 O at 2.02 Å, 2 Zr at 2.20 Å and 1 Sr at 2.40 Å, and one O atom has moved 1.0 Å away from it.", "O₂ is taken as no richer than at 1000 K and 1 bar, and all else is at 0 K. With the Fermi level less than 1.99 eV below the conduction-band bottom its energy is below zero, so it would form until it had pushed the Fermi level back.", "The level (+2/0) lies inside r²SCAN's own valence band, and would leave the gap if it moved with that edge to HSE06's. By this method, the last hole at a charge of +2 is bound hardly more deeply, if at all, than one that traps itself in the perfect crystal, which gains 0.56 eV with its self-interaction avoided. So it may belong or pass to the host, and that charge may not be stable. Each charge's spin was chosen in PBEsol, at a k-point that splits degenerate levels, so a higher one may be the true one. Only its likeliest places were calculated, so a lower one may have been missed. Only the nearest neighbours are listed, so longer bonds may be left out. HSE06 often makes so wide a gap too narrow, by a few tenths of an eV or, in the widest, by over 2 eV, so levels may lie further from one edge or both than is given, and one just inside the true gap may be missed. The edges' error also passes into the formation energies of charged states, and of those with a shallow or localised carrier.", "The remaining notes are on the crystal's structure and ground state.", "The crystal lies 10 meV per atom above another structure of this formula, a measured one (COD 1528398) in space group Pnma."]}, "run_times": {"this_property": ["Our DFT code, r²SCAN single point, 7 runs: from 4 s (10 atoms, 75 k-points) to 94 s (61 atoms, 1 k-point, spin-polarised, charged cell) on 4 vCPUs, summing to 5.9 min.", "Our DFT code, HSE06 single point with band energies (10 atoms, 75 k-points, bands at 3 k-points): 31 s on 16 vCPUs (AMD EPYC).", "Our DFT code, r²SCAN single point with band energies (10 atoms, 5×5×5 k-mesh, bands at 4 k-points): 5 s on 4 vCPUs (AMD EPYC).", "Our DFT code, r²SCAN DFPT Γ-point phonons, permittivity and Born charges with their ground state (10 atoms, 75 k-points, further k-points of its own for the field's response): 15 s on 16 vCPUs (AMD EPYC).", "pydefect, finite-size charge corrections, 25 runs: 1 to 3 s each on 4 vCPUs (AMD EPYC), summing to 50 s.", "Its runs, timed or not, include those on the perfect crystal, and any on an element, but not those behind its hull of competing phases."]}}